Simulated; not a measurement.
{"formula": "NaCaMgCrSi4O12", "space_group": "C2", "property": "effective masses", "method": {"name": "r²SCAN+U without spin–orbit coupling or phonons, as the bare bands' conductivity masses, averaged over each edge's carriers at 300 K", "program": "The DFT code and BoltzTraP2 26.3.1"}, "notes": ["A carrier's mass is the harmonic mean over directions.", "The distance to the next band is the least at one k-point, among the states within 0.1 eV of the edge.", "A density-of-states mass is that of one band with both spins which would hold as many carriers.", "The moments are held in their order, which a real crystal may have lost at 300 K. Another order, even of nearly the same energy, can halve or double a heavy mass.", "Values are capped at 50 mₑ. A heavier mass is only rough, and the interpolation's noise can make it far too light.", "These masses can depend strongly on the U, and with the same U two codes differed by a quarter in one of our tests. Real carriers in such a crystal may hop as small polarons, which are left out.", "Coordinates of k are in the reciprocal axes of the conventional cell.", "The remaining notes are on the crystal's structure and ground state.", "In our tests on oxides, the gap in r²SCAN with a U missed measured ones by 0.5 eV on average, and was about as often too wide as too narrow.", "r²SCAN+U can choose the wrong magnetic order, or give one to a crystal that really has none."], "caution": "Some of these results are doubtful; see the notes after them.", "values": {"electron_mass_mₑ": 3.2, "electron_masses_by_direction_mₑ": {"along a": 1.9, "along b": 2.5, "normal to the ab plane": "over 50"}, "electron_density_of_states_mass_mₑ": 4.0, "effective_density_of_conduction_states_at_300_K_per_cm3": 2e+20, "conduction_bottom_at": "Γ", "distance_to_the_next_conduction_band_of_its_spin_eV": 0.23, "distance_to_the_conduction_bottom_of_the_other_spin_eV": 1.12, "hole_mass_mₑ": 17, "hole_masses_by_direction_mₑ": {"at 3° from c": 6.7, "at 3° from the normal to the bc plane": "over 50", "along b": "over 50"}, "hole_density_of_states_mass_mₑ": 11, "effective_density_of_valence_states_at_300_K_per_cm3": 9.2e+20, "valence_top_at": "near k = (0, 0.57, 0)", "distance_to_the_next_valence_band_of_its_spin_eV": 0.06, "distance_to_the_valence_top_of_the_other_spin_eV": 0.82}, "structure": {"cell": {"a": 9.661, "b": 8.807, "c": 5.269, "beta": 106.7}, "sites": [["Na", "2a", 0, 0.0006, 0], ["Ca", "2b", 0, 0.6016, 0.5], ["Mg", "2a", 0, 0.3891, 0], ["Cr", "2b", 0, 0.2054, 0.5], ["Si", "4c", 0.2093, 0.8916, 0.5144], ["Si", "4c", 0.2117, 0.7065, 0.022], ["O", "4c", 0.1142, 0.2158, 0.8787], ["O", "4c", 0.1155, 0.3814, 0.4013], ["O", "4c", 0.1383, 0.5462, 0.9343], ["O", "4c", 0.1395, 0.0556, 0.4402], ["O", "4c", 0.1446, 0.7822, 0.2498], ["O", "4c", 0.1513, 0.8115, 0.7475]], "relaxed_in": "r²SCAN+U (U = 1 eV on Cr)", "starting_structure": "a calculated one from the Materials Project"}, "ground_state": {"method": "r²SCAN+U", "program": "dft", "energy_above_hull_meV_per_atom": 0, "magnetic_order": "ferromagnetic", "kind_of_order_is_decided_in_this_method": false}, "notes_on_the_results": {"notes": ["Electrons, whose edge lies at Γ: 1.88 mₑ along a, 2.47 along b and 2600 normal to the ab plane, with a harmonic mean of 3.20. Their density-of-states mass, that of one band with both spins which would hold as many carriers as all their valleys do, is 4.04 mₑ. At the edge's own wavevector, the next band of its spin lies 0.35 eV higher. Among the states within 0.1 eV of the edge, that vertical distance falls to about 0.23 eV. The other spin's edge lies about 1.12 eV higher.", "Holes, whose edge lies at a point near k = (0, 0.57, 0): 6.71 mₑ at 3° from c, 57 at 3° from the normal to the bc plane and 98 along b, with a harmonic mean of 17.0. Their density-of-states mass, that of one band with both spins which would hold as many carriers as all their valleys do, is 11.1 mₑ. At the edge's own wavevector, the next band of its spin lies 0.24 eV lower. Among the states within 0.1 eV of the edge, that vertical distance falls to about 0.06 eV. The other spin's edge lies about 0.82 eV lower.", "The remaining notes are on the crystal's structure and ground state.", "The magnetic order is undecided, since the lowest states are too close to rank with confidence.", "The gap depends on the order: in r²SCAN+U and on the same k-points, another state, with opposed spins and no net moment, has a gap that is 0.06 eV wider."], "on_the_method": {"known_error": "We have no test on magnets or on bands as narrow as its electrons' and holes', whose masses depend strongly on the functional and the U, and whose real carriers often hop as small polarons."}}, "run_times": {"this_property": ["r²SCAN+U single point with band energies, 5 runs (20 atoms, 196 k-points, spin-polarised): from 29 s (bands at 2 k-points) to 2.3 min (bands at 320 k-points) on 16 vCPUs, summing to 5.8 min.", "BoltzTraP2, band interpolation and Boltzmann transport (20 atoms, 5 bands, 346 irreducible k-points): 4 s on 4 vCPUs (AMD EPYC).", "Together these used 94 vCPU-minutes."]}}